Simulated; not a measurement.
{"formula": "MgNiTiO(PO4)2", "space_group": "Pnma", "property": "magnetic ground state among collinear orders", "method": {"name": "r²SCAN+U (U = 2.4 eV on Ni and 1.4 eV on Ti)", "program": "dft", "known_error": "On oxides and halides with a U in our tests, it told rightly whether a magnet has a net moment or is an antiferromagnet in 158 of 184, missed measured ordered moments by 0.3 μB on average, and gave an order to 10 of 11 that really have none. Its competing phases and elements may have used any of our builds. Put on one zero, their energies agreed within 0.13 meV per atom in nine of ten, but about one magnetic run in fifty ended in another state."}, "notes": ["The moments are spins alone, and a site's is that within a sphere whose radius is about 0.4 of its atom's shortest bond.", "A label such as O2 counts that element's sites, in the structure's order.", "In our tests on oxides of divalent Mn or Ni, the gap in r²SCAN with a U was mostly too narrow, by up to 1.8 eV."], "caution": "Some of these results are doubtful; see the notes after them.", "structure": {"cell": {"a": 14.089, "b": 6.283, "c": 7.351}, "sites": [["Mg", "4c", 0.1905, 0.25, 0.0444], ["Ni", "4a", 0, 0, 0], ["Ti", "4c", 0.1181, 0.25, 0.6424], ["P", "4c", 0.3086, 0.25, 0.6229], ["P", "4c", 0.4287, 0.25, 0.142], ["O", "4c", 0.0058, 0.25, 0.5052], ["O", "4c", 0.0683, 0.25, 0.8689], ["O", "4c", 0.2328, 0.25, 0.4717], ["O", "4c", 0.2461, 0.25, 0.7967], ["O", "4c", 0.4759, 0.25, 0.3288], ["O", "8d", 0.1329, 0.5433, 0.1162], ["O", "8d", 0.1368, 0.5581, 0.6191]], "relaxed_in": "r²SCAN+U (U = 2.4 eV on Ni and 1.4 eV on Ti)", "starting_structure": "a calculated one from the Materials Project"}, "values": {"magnetic_order": "ferromagnetic", "kind_of_order_is_decided_in_this_method": false, "net_moment_μB_per_formula_unit": 2.0, "magnetisation_T": 0.14, "site_moments_μB": {"Ni": 1.72, "O2": 0.05, "O5": 0.05}, "list_of_orders": [{"order": "spins opposed in none of the Ni–Ni pairs at 3.14 Å, all at 7.35 Å and half at 7.95 Å", "energy_meV_per_magnetic_atom": 0.0}, {"order": "spins opposed in none of the Ni–Ni pairs at 3.14 Å, none at 7.35 Å and all at 7.95 Å", "energy_meV_per_magnetic_atom": 0.0}, {"order": "spins opposed in none of the Ni–Ni pairs at 3.14 Å, none at 7.35 Å and half at 7.95 Å", "energy_meV_per_magnetic_atom": 0.0}, {"order": "parallel spins", "energy_meV_per_magnetic_atom": 0}, {"order": "spins opposed in all of the Ni–Ni pairs at 3.14 Å, all at 7.35 Å and half at 7.95 Å", "energy_meV_per_magnetic_atom": 3.1}]}, "ground_state": {"method": "r²SCAN+U", "program": "dft", "energy_above_hull_meV_per_atom": 37}, "notes_on_the_results": {"notes": ["By their coarse meshes of k-points, the list's energies can be several meV off.", "The crystal's relaxation moved far from the starting structure.", "The magnetic order is undecided, since the lowest states are too close to rank with confidence. One of them has opposed spins and no net moment, and the values are for another.", "This is the lowest state found from 14 collinear starts. The list's distances and energies, per Ni, are from rougher runs with fewer k-points, on the structure relaxed from parallel spins. In the rougher runs, an opposed order at +1.6 meV per Ni has a gap in r²SCAN+U that is 0.13 eV wider than parallel spins'. The list leaves out further states, from +1.5 up."]}}